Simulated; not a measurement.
{"formula": "C32H30Cl4N4O4", "space_group": "P-1", "property": "effective masses", "method": {"name": "r²SCAN+rVV10 without spin–orbit coupling or phonons, as the bare bands' conductivity masses, averaged over each edge's carriers at 300 K", "program": "The DFT code and BoltzTraP2 26.3.1"}, "notes": ["A carrier's mass is the harmonic mean over directions.", "The distance to the next band is the least at one k-point, among the states within 0.1 eV of the edge.", "Values are capped at 50 mₑ. A heavier mass is only rough, and the interpolation's noise can make it far too light.", "Coordinates of k are in the reciprocal axes of the conventional cell.", "The remaining notes are on the crystal's structure and ground state.", "In a crystal of molecules, the gap in r²SCAN+rVV10 was typically 35 to 45% narrower than by G₀W₀ in our tests."], "values": {"electron_mass_mₑ": 3.9, "electron_masses_by_direction_mₑ": {"at 8° from a": 1.6, "at 9° from b": 6.4, "normal to the ab plane": "over 50"}, "electron_density_of_states_mass_mₑ": 4.3, "effective_density_of_conduction_states_at_300_K_per_cm3": 2.2e+20, "conduction_bottom_at": "Γ", "distance_to_the_next_conduction_band_eV": 0.05, "hole_mass_mₑ": 3.0, "hole_masses_by_direction_mₑ": {"at 7° from [1−10]": 1.6, "at 10° from [110]": 2.8, "normal to the ab plane": "over 50"}, "hole_density_of_states_mass_mₑ": 3.4, "effective_density_of_valence_states_at_300_K_per_cm3": 1.6e+20, "valence_top_at": "zone-boundary point k = (0.5, −0.5, 0)", "distance_to_the_next_valence_band_eV": 0.25}, "structure": {"cell": {"a": 7.347, "b": 7.867, "c": 14.016, "alpha": 103.89, "beta": 100.71, "gamma": 91.28}, "sites": [["C", "2i", 0.0313, 0.2486, 0.4212], ["C", "2i", 0.0355, 0.7439, 0.388], ["C", "2i", 0.0767, 0.7426, 0.2867], ["C", "2i", 0.1314, 0.2029, 0.585], ["C", "2i", 0.1656, 0.1967, 0.4902], ["C", "2i", 0.1353, 0.6951, 0.5541], ["C", "2i", 0.1553, 0.6741, 0.0032], ["C", "2i", 0.1667, 0.6933, 0.4593], ["C", "2i", 0.2013, 0.8966, 0.8562], ["C", "2i", 0.2235, 0.965, 0.9663], ["C", "2i", 0.2821, 0.1195, 0.1252], ["C", "2i", 0.2791, 0.1317, 0.0268], ["C", "2i", 0.3277, 0.2588, 0.2206], ["C", "2i", 0.3322, 0.5809, 0.001], ["C", "2i", 0.3792, 0.4957, 0.9104], ["C", "2i", 0.4543, 0.5844, 0.0905], ["H", "2i", 0.057, 0.2436, 0.3471], ["H", "2i", 0.0604, 0.6342, 0.9309], ["H", "2i", 0.0913, 0.7915, 0.8266], ["H", "2i", 0.0859, 0.6468, 0.0609], ["H", "2i", 0.1819, 0.8984, 0.2143], ["H", "2i", 0.1679, 0.0017, 0.819], ["H", "2i", 0.2197, 0.352, 0.227], ["H", "2i", 0.2407, 0.6542, 0.6074], ["H", "2i", 0.2944, 0.1501, 0.4706], ["H", "2i", 0.2834, 0.4902, 0.8406], ["H", "2i", 0.3123, 0.246, 0.002], ["H", "2i", 0.3302, 0.8448, 0.8369], ["H", "2i", 0.346, 0.2018, 0.2852], ["H", "2i", 0.4182, 0.6495, 0.1613], ["H", "2i", 0.4552, 0.3363, 0.2244], ["O", "2i", 0.0415, 0.6124, 0.2167], ["O", "2i", 0.1535, 0.8926, 0.2848], ["N", "2i", 0.1938, 0.8634, 0.0279], ["N", "2i", 0.2313, 0.9549, 0.1249], ["Cl", "2i", 0.2997, 0.141, 0.6724], ["Cl", "2i", 0.3759, 0.6277, 0.4281]], "relaxed_in": "r²SCAN+rVV10", "starting_structure": "a measured one from the Crystallography Open Database"}, "ground_state": {"method": "r²SCAN+rVV10", "program": "dft", "energy_above_hull_meV_per_atom": 269, "magnetic_order": "none"}, "notes_on_the_results": {"notes": ["Electrons, whose edge lies at Γ: 1.61 mₑ at 8° from a, 6.39 at 9° from b and 710 normal to the ab plane, with a harmonic mean of 3.85. Their density-of-states mass, with all bands and valleys, is 4.26 mₑ. At the edge's own wavevector, the next band lies 0.18 eV higher. Among the states within 0.1 eV of the edge, that vertical distance falls to about 0.05 eV.", "Holes, whose edge lies at the zone-boundary point k = (0.5, −0.5, 0): 1.60 mₑ at 7° from [1−10], 2.77 at 10° from [110] and 19000 normal to the ab plane, with a harmonic mean of 3.04. Their density-of-states mass, with all bands and valleys, is 3.44 mₑ. At the edge's own wavevector, the next band lies 0.39 eV lower. Among the states within 0.1 eV of the edge, that vertical distance falls to about 0.25 eV."], "on_the_method": {"known_error": "We have no test on crystals of molecules or on bands as narrow as its electrons' and holes', whose masses depend strongly on the functional, and whose real carriers often hop as small polarons."}}, "run_times": {"this_property": ["r²SCAN+rVV10 single point with band energies, 5 runs (74 atoms, 18 k-points): from 27 s (bands at 46 k-points) to 1.7 min (bands at 320 k-points) on 16 vCPUs (Intel Xeon), summing to 6.0 min.", "BoltzTraP2, band interpolation and Boltzmann transport (74 atoms, 11 bands, 410 irreducible k-points): 6 s on 4 vCPUs (Intel Xeon).", "Together these used 96 vCPU-minutes."]}}